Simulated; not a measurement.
{"series": "a molecule that takes the H off one passivated site (at H105, a dangling bond on Ge, backed by two Ge and one O) in a stack of HfO₂ on Ge(001), by the molecule", "what_changes": "the molecule", "about": "These values are gathered from the members' own records, and the series may have further members that aren't given here. A pair of members is compared in the methods that have both. The methods disagree on it if two put it in opposite orders, each by more than any stated margin, and it's otherwise too close to tell if one is within that margin. Signs are counted likewise. A percentage is null where the mean size is within the margin. Agreement between methods doesn't show that they're right.", "quantities": [{"quantity": "the barrier from the start, in eV", "methods_and_checks": ["Plane-wave PAW DFT, with waves that fade out about a cutoff of 510 eV and end at 561, the one k-point (¼, ¼, ¼) and 0.01 eV of Gaussian smearing. A learned potential proposed each route, and r²SCAN and HSE06 each relaxed its ends and its elastic band, unless a member's note says otherwise. The other hybrids are single points on HSE06's path, and the other functionals on r²SCAN's. Each member has its own lowest route, so the partner atoms can differ, as well as what the series changes. A route has a start and an end. Each is this route's own local minimum, with the reactants or the products side by side, and their lowest form can lie well under it. Against 10 measured activation energies of H₂'s reaction with dangling bonds and of the H's loss, with zero-point terms, HSE06 was 0.35 eV off on average (16% of their size). That missed our marks, but beat predicting no change between like cases. The others' mean misses were: HISS 0.36 eV (17%), r²SCAN 0.39 eV (18%). At the Si and Ge of a channel, its barriers counted from H₂ in the gas were on average 0.33 eV too low (21%), and its energies to free an H atom 0.48 eV too high (18%). Some of the measured barriers count from H₂ dissolved in the oxide, which could move that first error by 0.1 eV (6%) either way. Those are all in Si, SiGe, SiC or SiO₂, and no other material's, passivant's or step's energy was checked."], "members": [{"member": "H₂", "note": "In HSE06 and r²SCAN the program warned that an end may lie above its minimum, which would make the barrier from it too low. In HSE06 the path from the end has to climb at least 0.96 eV out of a well past the top, which is more than its barrier. So no rate is given that way. In HSE06 the path passes a well of at least 0.96 eV, so it is more than one step, and only one of its tops was climbed. In HSE06 the path dips at least 0.71 eV under its start on that side of the top, so the barrier from that dip is higher. In r²SCAN the path passes a well of at least 0.81 eV, so it is more than one step, and only one of its tops was climbed. In r²SCAN the path dips at least 0.59 eV under its start on that side of the top, so the barrier from that dip is higher.", "HSE06": 0.54, "HISS": 0.68, "r²SCAN": 0.63, "r²SCAN+rVV10": 0.61, "RPBE": 0.51}, {"member": "H₂O", "note": "In HSE06 and r²SCAN the program warned that an end may lie above its minimum, which would make the barrier from it too low. In HSE06 and r²SCAN an atom over 5 Å away moves by over 0.4 Å between the ends, so the energies may include a change in the stack itself. In HSE06 the path from the end has to climb at least 0.90 eV out of a well past the top, which is more than its barrier. So no rate is given that way. In HSE06 the path passes a well of at least 0.90 eV, so it is more than one step, and only one of its tops was climbed. In HSE06 the path dips at least 0.90 eV under its start on that side of the top, so the barrier from that dip is higher. In r²SCAN the path from the end has to climb at least 0.97 eV out of a well past the top, which is more than its barrier. So no rate is given that way. In r²SCAN the path passes a well of at least 0.97 eV, so it is more than one step, and only one of its tops was climbed. In r²SCAN the path dips at least 0.97 eV under its start on that side of the top, so the barrier from that dip is higher. The two paths differ in whether O116–Hf188, O150–Hf197 and Hf119–O192 change, so some of the functionals' spread may come from that.", "HSE06": 0.31, "HISS": 0.47, "r²SCAN": 0.13, "r²SCAN+rVV10": 0.14, "RPBE": 0.0}], "agreement": {"margin": 0.05, "all methods": {"on_each_member's_sign": {"agree": 1, "disagree": 0, "too_close_to_tell": 1}, "on_each_pair's_order": {"agree": 1, "disagree": 0}}, "HISS against HSE06": {"on_each_member's_sign": {"agree": 2, "disagree": 0}, "on_each_pair's_order": {"agree": 1, "disagree": 0}, "mean_difference": 0.15, "mean_absolute_difference_as_percent_of_the_mean_size": 35.3, "mean_absolute_difference_in_changes_between_members_as_percent_of_their_mean_size": 8.7}, "r²SCAN against HSE06": {"on_each_member's_sign": {"agree": 2, "disagree": 0}, "on_each_pair's_order": {"agree": 1, "disagree": 0}, "mean_difference": -0.045, "mean_absolute_difference_as_percent_of_the_mean_size": 31.8, "mean_absolute_difference_in_changes_between_members_as_percent_of_their_mean_size": 117.4}, "r²SCAN+rVV10 against HSE06": {"on_each_member's_sign": {"agree": 2, "disagree": 0}, "on_each_pair's_order": {"agree": 1, "disagree": 0}, "mean_difference": -0.05, "mean_absolute_difference_as_percent_of_the_mean_size": 28.2, "mean_absolute_difference_in_changes_between_members_as_percent_of_their_mean_size": 104.3}, "RPBE against HSE06": {"on_each_member's_sign": {"agree": 1, "disagree": 0, "too_close_to_tell": 1}, "on_each_pair's_order": {"agree": 1, "disagree": 0}, "mean_difference": -0.17, "mean_absolute_difference_as_percent_of_the_mean_size": 40.0, "mean_absolute_difference_in_changes_between_members_as_percent_of_their_mean_size": 121.7}}}, {"quantity": "the reverse barrier, in eV", "methods_and_checks": ["Plane-wave PAW DFT, with waves that fade out about a cutoff of 510 eV and end at 561, the one k-point (¼, ¼, ¼) and 0.01 eV of Gaussian smearing. A learned potential proposed each route, and r²SCAN and HSE06 each relaxed its ends and its elastic band, unless a member's note says otherwise. The other hybrids are single points on HSE06's path, and the other functionals on r²SCAN's. Each member has its own lowest route, so the partner atoms can differ, as well as what the series changes. A route has a start and an end. Each is this route's own local minimum, with the reactants or the products side by side, and their lowest form can lie well under it. Against 10 measured activation energies of H₂'s reaction with dangling bonds and of the H's loss, with zero-point terms, HSE06 was 0.35 eV off on average (16% of their size). That missed our marks, but beat predicting no change between like cases. The others' mean misses were: HISS 0.36 eV (17%), r²SCAN 0.39 eV (18%). At the Si and Ge of a channel, its barriers counted from H₂ in the gas were on average 0.33 eV too low (21%), and its energies to free an H atom 0.48 eV too high (18%). Some of the measured barriers count from H₂ dissolved in the oxide, which could move that first error by 0.1 eV (6%) either way. Those are all in Si, SiGe, SiC or SiO₂, and no other material's, passivant's or step's energy was checked."], "members": [{"member": "H₂", "note": "In HSE06 and r²SCAN the program warned that an end may lie above its minimum, which would make the barrier from it too low. In HSE06 the path from the end has to climb at least 0.96 eV out of a well past the top, which is more than its barrier. So no rate is given that way. In HSE06 the path passes a well of at least 0.96 eV, so it is more than one step, and only one of its tops was climbed. In HSE06 the path dips at least 0.71 eV under its start on that side of the top, so the barrier from that dip is higher. In r²SCAN the path passes a well of at least 0.81 eV, so it is more than one step, and only one of its tops was climbed. In r²SCAN the path dips at least 0.59 eV under its start on that side of the top, so the barrier from that dip is higher.", "HSE06": 0.54, "HISS": 0.68, "r²SCAN": 0.63, "r²SCAN+rVV10": 0.61, "RPBE": 0.51}, {"member": "H₂O", "note": "In HSE06 and r²SCAN the program warned that an end may lie above its minimum, which would make the barrier from it too low. In HSE06 and r²SCAN an atom over 5 Å away moves by over 0.4 Å between the ends, so the energies may include a change in the stack itself. In HSE06 the path from the end has to climb at least 0.90 eV out of a well past the top, which is more than its barrier. So no rate is given that way. In HSE06 the path passes a well of at least 0.90 eV, so it is more than one step, and only one of its tops was climbed. In HSE06 the path dips at least 0.90 eV under its start on that side of the top, so the barrier from that dip is higher. In r²SCAN the path from the end has to climb at least 0.97 eV out of a well past the top, which is more than its barrier. So no rate is given that way. In r²SCAN the path passes a well of at least 0.97 eV, so it is more than one step, and only one of its tops was climbed. In r²SCAN the path dips at least 0.97 eV under its start on that side of the top, so the barrier from that dip is higher. The two paths differ in whether O116–Hf188, O150–Hf197 and Hf119–O192 change, so some of the functionals' spread may come from that.", "HSE06": 0.4, "HISS": 0.47, "r²SCAN": 0.38, "r²SCAN+rVV10": 0.37, "RPBE": 0.42}], "agreement": {"margin": 0.05, "all methods": {"on_each_member's_sign": {"agree": 2, "disagree": 0}, "on_each_pair's_order": {"agree": 1, "disagree": 0}}, "HISS against HSE06": {"on_each_member's_sign": {"agree": 2, "disagree": 0}, "on_each_pair's_order": {"agree": 1, "disagree": 0}, "mean_difference": 0.105, "mean_absolute_difference_as_percent_of_the_mean_size": 22.3, "mean_absolute_difference_in_changes_between_members_as_percent_of_their_mean_size": 50.0}, "r²SCAN against HSE06": {"on_each_member's_sign": {"agree": 2, "disagree": 0}, "on_each_pair's_order": {"agree": 1, "disagree": 0}, "mean_difference": 0.035, "mean_absolute_difference_as_percent_of_the_mean_size": 11.7, "mean_absolute_difference_in_changes_between_members_as_percent_of_their_mean_size": 78.6}, "r²SCAN+rVV10 against HSE06": {"on_each_member's_sign": {"agree": 2, "disagree": 0}, "on_each_pair's_order": {"agree": 1, "disagree": 0}, "mean_difference": 0.02, "mean_absolute_difference_as_percent_of_the_mean_size": 10.6, "mean_absolute_difference_in_changes_between_members_as_percent_of_their_mean_size": 71.4}, "RPBE against HSE06": {"on_each_member's_sign": {"agree": 2, "disagree": 0}, "on_each_pair's_order": {"agree": 1, "disagree": 0}, "mean_difference": -0.005, "mean_absolute_difference_as_percent_of_the_mean_size": 5.3, "mean_absolute_difference_in_changes_between_members_as_percent_of_their_mean_size": 35.7}}}, {"quantity": "the reaction energy, in eV", "methods_and_checks": ["Plane-wave PAW DFT, with waves that fade out about a cutoff of 510 eV and end at 561, the one k-point (¼, ¼, ¼) and 0.01 eV of Gaussian smearing. A learned potential proposed each route, and r²SCAN and HSE06 each relaxed its ends and its elastic band, unless a member's note says otherwise. The other hybrids are single points on HSE06's path, and the other functionals on r²SCAN's. Each member has its own lowest route, so the partner atoms can differ, as well as what the series changes. A route has a start and an end. Each is this route's own local minimum, with the reactants or the products side by side, and their lowest form can lie well under it. Against 10 measured activation energies of H₂'s reaction with dangling bonds and of the H's loss, with zero-point terms, HSE06 was 0.35 eV off on average (16% of their size). That missed our marks, but beat predicting no change between like cases. The others' mean misses were: HISS 0.36 eV (17%), r²SCAN 0.39 eV (18%). At the Si and Ge of a channel, its barriers counted from H₂ in the gas were on average 0.33 eV too low (21%), and its energies to free an H atom 0.48 eV too high (18%). Some of the measured barriers count from H₂ dissolved in the oxide, which could move that first error by 0.1 eV (6%) either way. Those are all in Si, SiGe, SiC or SiO₂, and no other material's, passivant's or step's energy was checked."], "members": [{"member": "H₂", "note": "In HSE06 and r²SCAN the program warned that an end may lie above its minimum, which would make the barrier from it too low. In HSE06 the path from the end has to climb at least 0.96 eV out of a well past the top, which is more than its barrier. So no rate is given that way. In HSE06 the path passes a well of at least 0.96 eV, so it is more than one step, and only one of its tops was climbed. In HSE06 the path dips at least 0.71 eV under its start on that side of the top, so the barrier from that dip is higher. In r²SCAN the path passes a well of at least 0.81 eV, so it is more than one step, and only one of its tops was climbed. In r²SCAN the path dips at least 0.59 eV under its start on that side of the top, so the barrier from that dip is higher.", "HSE06": 0.0, "HISS": 0.0, "r²SCAN": 0.0, "r²SCAN+rVV10": 0.0, "RPBE": 0.0}, {"member": "H₂O", "note": "In HSE06 and r²SCAN the program warned that an end may lie above its minimum, which would make the barrier from it too low. In HSE06 and r²SCAN an atom over 5 Å away moves by over 0.4 Å between the ends, so the energies may include a change in the stack itself. In HSE06 the path from the end has to climb at least 0.90 eV out of a well past the top, which is more than its barrier. So no rate is given that way. In HSE06 the path passes a well of at least 0.90 eV, so it is more than one step, and only one of its tops was climbed. In HSE06 the path dips at least 0.90 eV under its start on that side of the top, so the barrier from that dip is higher. In r²SCAN the path from the end has to climb at least 0.97 eV out of a well past the top, which is more than its barrier. So no rate is given that way. In r²SCAN the path passes a well of at least 0.97 eV, so it is more than one step, and only one of its tops was climbed. In r²SCAN the path dips at least 0.97 eV under its start on that side of the top, so the barrier from that dip is higher. The two paths differ in whether O116–Hf188, O150–Hf197 and Hf119–O192 change, so some of the functionals' spread may come from that.", "HSE06": -0.09, "HISS": 0.0, "r²SCAN": -0.25, "r²SCAN+rVV10": -0.22, "RPBE": -0.42}], "agreement": {"margin": 0.05, "all methods": {"on_each_member's_sign": {"agree": 0, "disagree": 0, "too_close_to_tell": 2}, "on_each_pair's_order": {"agree": 0, "disagree": 0, "too_close_to_tell": 1}}, "HISS against HSE06": {"on_each_member's_sign": {"agree": 0, "disagree": 0, "too_close_to_tell": 2}, "on_each_pair's_order": {"agree": 0, "disagree": 0, "too_close_to_tell": 1}, "mean_difference": 0.045, "mean_absolute_difference_as_percent_of_the_mean_size": null, "mean_absolute_difference_in_changes_between_members_as_percent_of_their_mean_size": 100.0}, "r²SCAN against HSE06": {"on_each_member's_sign": {"agree": 1, "disagree": 0, "too_close_to_tell": 1}, "on_each_pair's_order": {"agree": 1, "disagree": 0}, "mean_difference": -0.08, "mean_absolute_difference_as_percent_of_the_mean_size": null, "mean_absolute_difference_in_changes_between_members_as_percent_of_their_mean_size": 177.8}, "r²SCAN+rVV10 against HSE06": {"on_each_member's_sign": {"agree": 1, "disagree": 0, "too_close_to_tell": 1}, "on_each_pair's_order": {"agree": 1, "disagree": 0}, "mean_difference": -0.065, "mean_absolute_difference_as_percent_of_the_mean_size": null, "mean_absolute_difference_in_changes_between_members_as_percent_of_their_mean_size": 144.4}, "RPBE against HSE06": {"on_each_member's_sign": {"agree": 1, "disagree": 0, "too_close_to_tell": 1}, "on_each_pair's_order": {"agree": 1, "disagree": 0}, "mean_difference": -0.165, "mean_absolute_difference_as_percent_of_the_mean_size": null, "mean_absolute_difference_in_changes_between_members_as_percent_of_their_mean_size": 366.7}}}, {"quantity": "the top's height over the separated reactants, with the site neutral, any molecule in the gas and any carrier at the band edge of Ge, in eV", "methods_and_checks": ["Plane-wave PAW DFT, with waves that fade out about a cutoff of 510 eV and end at 561, the one k-point (¼, ¼, ¼) and 0.01 eV of Gaussian smearing. A learned potential proposed each route, and r²SCAN and HSE06 each relaxed its ends and its elastic band, unless a member's note says otherwise. The other hybrids are single points on HSE06's path, and the other functionals on r²SCAN's. Each member has its own lowest route, so the partner atoms can differ, as well as what the series changes. A route has a start and an end. Each is this route's own local minimum, with the reactants or the products side by side, and their lowest form can lie well under it. Against 10 measured activation energies of H₂'s reaction with dangling bonds and of the H's loss, with zero-point terms, HSE06 was 0.35 eV off on average (16% of their size). That missed our marks, but beat predicting no change between like cases. The others' mean misses were: HISS 0.36 eV (17%), r²SCAN 0.39 eV (18%). At the Si and Ge of a channel, its barriers counted from H₂ in the gas were on average 0.33 eV too low (21%), and its energies to free an H atom 0.48 eV too high (18%). Some of the measured barriers count from H₂ dissolved in the oxide, which could move that first error by 0.1 eV (6%) either way. Those are all in Si, SiGe, SiC or SiO₂, and no other material's, passivant's or step's energy was checked."], "members": [{"member": "H₂", "note": "In HSE06 and r²SCAN the program warned that an end may lie above its minimum, which would make the barrier from it too low. In HSE06 the path from the end has to climb at least 0.96 eV out of a well past the top, which is more than its barrier. So no rate is given that way. In HSE06 the path passes a well of at least 0.96 eV, so it is more than one step, and only one of its tops was climbed. In HSE06 the path dips at least 0.71 eV under its start on that side of the top, so the barrier from that dip is higher. In r²SCAN the path passes a well of at least 0.81 eV, so it is more than one step, and only one of its tops was climbed. In r²SCAN the path dips at least 0.59 eV under its start on that side of the top, so the barrier from that dip is higher.", "HSE06": 1.17, "HISS": 1.25, "r²SCAN": 1.18, "r²SCAN+rVV10": 1.04, "RPBE": 1.43}, {"member": "H₂O", "note": "In HSE06 and r²SCAN the program warned that an end may lie above its minimum, which would make the barrier from it too low. In HSE06 and r²SCAN an atom over 5 Å away moves by over 0.4 Å between the ends, so the energies may include a change in the stack itself. In HSE06 the path from the end has to climb at least 0.90 eV out of a well past the top, which is more than its barrier. So no rate is given that way. In HSE06 the path passes a well of at least 0.90 eV, so it is more than one step, and only one of its tops was climbed. In HSE06 the path dips at least 0.90 eV under its start on that side of the top, so the barrier from that dip is higher. In r²SCAN the path from the end has to climb at least 0.97 eV out of a well past the top, which is more than its barrier. So no rate is given that way. In r²SCAN the path passes a well of at least 0.97 eV, so it is more than one step, and only one of its tops was climbed. In r²SCAN the path dips at least 0.97 eV under its start on that side of the top, so the barrier from that dip is higher. The two paths differ in whether O116–Hf188, O150–Hf197 and Hf119–O192 change, so some of the functionals' spread may come from that.", "HSE06": 0.44, "HISS": 0.43, "r²SCAN": 0.11, "r²SCAN+rVV10": -0.12, "RPBE": 0.97}], "agreement": {"margin": 0.05, "all methods": {"on_each_member's_sign": {"agree": 1, "disagree": 1}, "on_each_pair's_order": {"agree": 1, "disagree": 0}}, "HISS against HSE06": {"on_each_member's_sign": {"agree": 2, "disagree": 0}, "on_each_pair's_order": {"agree": 1, "disagree": 0}, "mean_difference": 0.035, "mean_absolute_difference_as_percent_of_the_mean_size": 5.6, "mean_absolute_difference_in_changes_between_members_as_percent_of_their_mean_size": 12.3}, "r²SCAN against HSE06": {"on_each_member's_sign": {"agree": 2, "disagree": 0}, "on_each_pair's_order": {"agree": 1, "disagree": 0}, "mean_difference": -0.16, "mean_absolute_difference_as_percent_of_the_mean_size": 21.1, "mean_absolute_difference_in_changes_between_members_as_percent_of_their_mean_size": 46.6}, "r²SCAN+rVV10 against HSE06": {"on_each_member's_sign": {"agree": 1, "disagree": 1}, "on_each_pair's_order": {"agree": 1, "disagree": 0}, "mean_difference": -0.345, "mean_absolute_difference_as_percent_of_the_mean_size": 42.9, "mean_absolute_difference_in_changes_between_members_as_percent_of_their_mean_size": 58.9}, "RPBE against HSE06": {"on_each_member's_sign": {"agree": 2, "disagree": 0}, "on_each_pair's_order": {"agree": 1, "disagree": 0}, "mean_difference": 0.395, "mean_absolute_difference_as_percent_of_the_mean_size": 49.1, "mean_absolute_difference_in_changes_between_members_as_percent_of_their_mean_size": 37.0}}}]}